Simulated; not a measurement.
{"formula": "V3WIr4", "space_group": "Cmmm", "property": "Bader charges", "method": {"name": "r²SCAN, with Bader's analysis of the density", "program": "our DFT code", "known_error": "In our tests on over 100 crystals, our DFT code's and VASP's mean charges of an element differed by 0.01 e in the median, and by about 0.3 e at most, in perchlorates, where our DFT code's match a calculation with all the electrons."}, "notes": ["A Bader charge is not an oxidation state: in a salt it's usually smaller, and in an alloy it also counts how the atoms share the space.", "Our own script averages the atoms' charges, and gives any maximum of the density on a bond between two like atoms of a non-metal or metalloid to those atoms.", "Electrons between the atoms, as in an electride, count as an atom's unless the density has a maximum there.", "The values leave out spin–orbit coupling."], "caution": "The crystal's structure or ground state is in some doubt; see the notes after the results.", "values": {"mean_charges_e": {"V": 1.22, "W": 0.75, "Ir": -1.1}, "mean_basin_volumes_Å3": {"V": 9.0, "W": 13.6, "Ir": 17.8}}, "structure": {"cell": {"a": 7.397, "b": 7.781, "c": 3.89}, "sites": [["V", "2a", 0, 0, 0], ["V", "4j", 0, 0.2637, 0.5], ["W", "2b", 0.5, 0, 0], ["Ir", "4e", 0.25, 0.25, 0], ["Ir", "4h", 0.2354, 0, 0.5]], "relaxed_in": "r²SCAN", "starting_structure": "a calculated one, made by putting other elements into a structure from the Materials Project or the Crystallography Open Database and relaxing it with the learned potential PET-OMat"}, "ground_state": {"method": "r²SCAN", "program": "our DFT code", "energy_above_hull_meV_per_atom": 41, "magnetic_order": "ferromagnetic", "kind_of_order_is_decided_in_this_method": false}, "notes_on_the_results": {"notes": ["The remaining notes are on the crystal's structure and ground state.", "The magnetic order is undecided, since the lowest states are too close to rank with confidence. DFT often gives a metal weak moments that the real one lacks, so this one's may not be real."]}, "run_times": {"this_property": ["Our DFT code, r²SCAN single point with Bader charges (8 atoms, 1,000 k-points, spin-polarised): 43 s on 16 vCPUs (AMD EPYC)."]}}